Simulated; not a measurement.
{"formula": "Y3NiSn2", "space_group": "Pnma", "property": "Mössbauer parameters", "of": {"nucleus": "119Sn"}, "method": {"name": "r²SCAN", "program": "dft", "known_error": "In our tests its isomer shifts missed 27 measured ones by 0.12 mm/s on average, and its splittings were typically a quarter off, and too large for tin(II)."}, "notes": ["The parameters are for atoms at rest. Velocities are for the γ ray of 23.87 keV. The splitting has the sign of eQVzz, for the excited level's tabulated quadrupole moment Q of −132 mb (Stone, IAEA, INDC(NDS)-0833, 2021). A site's number counts its element's sites in the structure's order.", "The hyperfine field rests on the calculated magnetic order, leaves out its orbital and dipolar parts, and isn't given as a value. At Sb in Pd₂MnSb it was 15% too large (Phys. Rev. C 13, OSTI 7362589).", "The isomer shift is against CaSnO₃ or SnO₂, from the density at the nucleus by a straight line that is fitted to the measured shifts of 27 sites. How well it ranks similar crystals hasn't been tested.", "Spin–orbit coupling is left out, which can move the gradients at and beside Sn. In our tests it moved some heavy elements' by next to nothing, and Bi's in Bi₂Se₃ by over half."], "caution": "Some of these results are doubtful; see the notes after them.", "structure": {"cell": {"a": 11.983, "b": 4.363, "c": 11.696}, "sites": [["Y", "4c", 0.0571, 0.25, 0.128], ["Y", "4c", 0.2295, 0.25, 0.7965], ["Y", "4c", 0.3795, 0.25, 0.053], ["Ni", "4c", 0.1264, 0.25, 0.3652], ["Sn", "4c", 0.3074, 0.25, 0.4953], ["Sn", "4c", 0.4886, 0.25, 0.8116]], "relaxed_in": "r²SCAN", "starting_structure": "a calculated one from the Alexandria database"}, "values": {"sites": {"Sn1": {"isomer_shift_mm_per_s": 1.75, "quadrupole_splitting_mm_per_s": -0.55, "Vzz_1e21_V_per_m2": 6.33, "asymmetry": 0.54, "Vzz_axis": "at 61° to its shortest bond (to Ni)", "contact_hyperfine_field_T": null}, "Sn2": {"isomer_shift_mm_per_s": 1.71, "quadrupole_splitting_mm_per_s": -0.3, "Vzz_1e21_V_per_m2": 3.39, "asymmetry": 0.6, "Vzz_axis": "along b", "contact_hyperfine_field_T": null}}, "mean_isomer_shift_mm_per_s": 1.73}, "ground_state": {"method": "r²SCAN", "program": "dft", "energy_above_hull_meV_per_atom": 5, "magnetic_order": "ferromagnetic", "kind_of_order_is_decided_in_this_method": false}, "notes_on_the_results": {"notes": ["The run for the nuclei lost most of the crystal's weak moments, so its values aren't those of the magnetic state.", "At Sn1 the calculation gives a contact hyperfine field of zero.", "At Sn2 the calculation gives a contact hyperfine field of zero.", "By Löwdin's projections, Sn1's valence shell holds 1.37 s and 3.41 p electrons, of which the p orbital along the axis of Vzz holds 1.12 electrons, and the two across it 1.14 each on average; Sn2's valence shell holds 1.34 s and 3.43 p electrons, of which the p orbital along the axis of Vzz holds 1.11 electrons, and the two across it 1.16 each on average. These counts move charge from anions to cations, so they compare only between sites with like neighbours, and to about 0.03 electron. In our tests an imbalance of under 0.2 electron followed the gradient poorly. In a few test crystals an s electron was worth about +3.6 mm/s of shift, and a p electron −0.4.", "The remaining notes are on the crystal's structure and ground state.", "The magnetic order is undecided, since a rougher run with opposed spins, which are slight within the atomic spheres, ended near or below parallel spins and wasn't followed up. DFT often gives a metal weak moments that the real one lacks, so this one's may not be real."]}, "run_times": {"this_property": ["r²SCAN single point with electric field gradients, 2 runs (24 atoms, spin-polarised): 5.8 min (144 k-points) and 14 min (320 k-points) on 16 vCPUs (Intel Xeon).", "r²SCAN single point, 2 runs (24 atoms, 144 k-points, spin-polarised): 3.4 to 5.6 min each on 16 vCPUs.", "Together these used 7.5 vCPU-hours."]}}